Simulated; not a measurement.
{"formula": "TmHg", "space_group": "Pm-3m", "property": "shifts of the vibrations at Γ with pressure", "method": {"name": "harmonic modes at Γ, from force constants by perturbation theory in r²SCAN, in cells with 2% less and more volume, with the shape and atoms relaxed", "program": "Our DFT code, with our own scripts for the modes and their slopes", "known_error": "In our only test on a metal, Sb, the slope was nearly twice the measured one, while in 14 insulators without moments, half of 62 measured slopes, all under 10 cm⁻¹ per GPa, were met within 0.4."}, "notes": ["A Grüneisen parameter is −d ln ν/d ln V, and a slope is that times the frequency over the bulk modulus, both at zero pressure and 0 K.", "In our tests, two codes' Grüneisen parameters differed by up to 0.15 for lines above 170 cm⁻¹, and mostly by up to 0.4 for those from 90 to 150, and none under 90 was compared. For a line near 90 cm⁻¹ that pressure softens fast, they were −5.9 and −4.4.", "In our tests on 20 non-magnetic metals in r²SCAN, 1.5 times the k-points along each axis changed the highest line's Grüneisen parameter by 3% or less in 18, and by 10 and 14% in the other two.", "The k-points can move a metal's low modes far: in our tests a denser mesh raised one by half in one metal, and made a large imaginary one real in another.", "Our tests of these vibrations against measurement had no crystal with a partly filled 4f shell in the core.", "The values leave out spin–orbit coupling.", "The remaining notes are on the crystal's structure and ground state.", "Tm is calculated as trivalent, with its 4f electrons held in the core, so their moment and levels are left out. Its PAW file is pslibrary's, regenerated with an added f projector that was set by agreement with VASP.", "The ground state's values with spin–orbit coupling are our DFT code's without it, plus the changes that VASP finds in r²SCAN, since our DFT code can't add it with our PAW files that hold 4f electrons in the core."], "caution": "Some of these results are doubtful; see the notes after them.", "values": {"highest_mode_slope_cm-1_per_GPa": 2.9, "highest_mode_gruneisen_parameter": 2.8, "least_gruneisen_parameter_of_modes_from_50_cm-1": 2.8, "modes": [{"frequency_cm-1": 82, "symmetry": "T1u", "allowed_in": "infrared", "gruneisen_parameter": 2.8, "slope_cm-1_per_GPa": 2.9, "kinetic_energy_and_motion": "Tm 54%, Hg 46%"}], "bulk_modulus_GPa": 80}, "structure": {"cell": {"a": 3.639}, "sites": [["Tm", "1a", 0, 0, 0], ["Hg", "1b", 0.5, 0.5, 0.5]], "relaxed_in": "r²SCAN", "starting_structure": "a measured one from the Crystallography Open Database"}, "ground_state": {"method": "r²SCAN", "program": "our DFT code", "energy_above_hull_meV_per_atom": 0, "magnetic_order_without_4f_moments": "none"}, "notes_on_the_results": {"notes": ["If it's really a metal, free electrons largely hide the infrared lines.", "A separate calculation of its harmonic spectrum, by frozen waves, found no imaginary mode at its own wavevectors."]}, "run_times": {"this_property": ["Our DFT code, r²SCAN relaxation in a fixed cell, 3 runs (2 atoms, 4,394 k-points, 1 step): 5 to 6 s each on 4 vCPUs (AMD EPYC), summing to 17 s.", "Our DFT code, r²SCAN DFPT Γ-point phonons with their ground state, 3 runs (2 atoms, 4,394 k-points): 16 to 34 s each on 16 vCPUs, summing to 77 s.", "Together these used 22 vCPU-minutes."]}}